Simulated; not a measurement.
{"formula": "Y6PtAs2Te3", "space_group": "C2/m", "property": "optical response and colour of a metal", "method": {"name": "r²SCAN+rVV10", "program": "dft", "known_error": "In our tests on 21 metals, its reflectance near 633 nm missed the measured one by 4 percentage points in the median, but by 19 to 28 in copper, TiN and AuAl₂, and in an earlier test by 38 in VN."}, "notes": ["The spectrum is that of independent particles, without local fields or spin–orbit coupling. The free electrons' damping isn't calculated, but taken as 0.1 eV. The transitions between bands are smeared by 0.1 eV, and their lifetimes, which would smooth peaks and dips, are left out.", "A reflectance is a flat surface's at normal incidence, and the colour is that of its mirror reflection in daylight. They and ε are means over polarisations. The film is free-standing and has that mean ε, and the sunlight is AM1.5G. The sphere is far smaller than the wavelength, and a value for a range is a mean over photon energy. The dip is the lowest clear local minimum from 390 to 750 nm, and its place is only rough.", "The lowest plasmon is taken as the first energy at which ε₁ rises through zero with an ε₂ under 2, or under 5 if that zero is sharp. The strongest peak of energy loss can lie far higher. Over 8 eV ε₁ often grazes zero, so the plasmon can be many eV wide, and another zero could have counted. Its energy hasn't been tested against measurement."], "values": {"unscreened_plasma_energy_of_free_electrons_eV": 2.43, "least_unscreened_plasma_energy_over_polarisations_eV": 1.89, "polarisation_of_plasmon_and_onset": "in the direction in which the crystal conducts best", "lowest_plasmon_eV": 15.54, "interband_onset_eV": null, "reflectance_percent": {"450 nm": 33, "550 nm": 27, "633 nm": 24, "650 nm": 24}, "permittivity_at_633_nm": {"ε1": 5.8, "ε2": 4.5}, "dip_in_reflectance": {"wavelength_nm": 750, "reflectance_percent": 22}, "interband_ε2": {"0.5 eV": 38, "0.75 eV": 20, "1 eV": 12, "1.25 eV": 7.7, "1.5 eV": 4.8, "2 eV": 4.4, "3 eV": 8.8, "5 eV": 10}, "colour_CIELAB": {"L*": 59, "a*": 0, "b*": -9, "C*": 9}, "sunlight_absorbed_by_an_opaque_piece_percent": 63, "daylight_through_a_10_nm_film_percent": 57, "width_of_hyperbolic_range_eV": 0.0, "absorption_of_a_small_sphere_in_water_um2_per_um3": {"400 to 700 nm": 9.8, "700 to 1350 nm": 14}, "mean_interband_ε2_from_800_to_2500_nm": 15}, "structure": {"cell": {"a": 18.627, "b": 4.159, "c": 8.574, "beta": 104.25}, "sites": [["Y", "4i", 0.1593, 0, 0.0985], ["Y", "4i", 0.1726, 0, 0.5652], ["Y", "4i", 0.4941, 0, 0.7778], ["Pt", "2a", 0, 0, 0], ["As", "4i", 0.332, 0, 0.6642], ["Te", "2c", 0, 0, 0.5], ["Te", "4i", 0.331, 0, 0.1689]], "relaxed_in": "r²SCAN+rVV10", "starting_structure": "a calculated one from the Alexandria database"}, "ground_state": {"method": "r²SCAN+rVV10", "program": "dft", "energy_above_hull_meV_per_atom": 39, "magnetic_order": "none"}, "notes_on_the_results": {"notes": ["The free electrons' plasma energy is 2.43 eV (2.7 along b, 2.6 along c and 1.9 perpendicular to the bc plane). The plasmon is given for light polarised in the direction in which the crystal conducts best. That polarisation's ε₁ first rises through zero at 1.51 eV, but with an ε₂ of 4.9 that is too damped to count as a plasmon. With such a loss a zero counts only if its width is under a fifth of its energy, and this one's width is 0.50 eV. The lowest zero that is sharp, or has little loss, is the plasmon at 15.54 eV.", "Up to 8 eV, the mean ε₂ of the transitions between bands has a local peak of 10 at 4.6 eV. For light polarised in the direction in which the crystal conducts best, the ε₂ of the transitions between bands is already over 1 at 0.3 eV, the lowest energy that is looked at, so no onset is given. A clear window, in which it stays under 1 just above the plasmon, is looked for only where the plasmon lies under 5 eV.", "At 633 nm, depending on the polarisation, the reflectance runs from 21 to 26%, a contrast of 5 points.", "Between 0.5 and 5 eV, a small sphere of it in water absorbs with its most prominent peak at 1.40 eV, where its cross-section for each volume is 19 μm² per μm³ and ε is −0.40 + 4.8i for the polarisation that absorbs most. By 5 eV that cross-section has risen further, to 40. The sphere's plasmon needs ε₁ near −3.5 and a small ε₂.", "From 5.45 eV to 5.83 eV, ε₁ is negative for one polarisation and positive for another, and that is the widest of several such stretches. But to count as hyperbolic it has to be larger in size than ε₂ in both, and no such range is 0.05 eV wide. Within that stretch it comes nearest at 5.65 eV, where ε is −0.78 + 8.8i along b and 0.84 + 9.2i at 37° from c."]}, "run_times": {"this_property": ["r²SCAN+rVV10 single point with independent-particle optics (12 atoms, 192 k-points, 96-point k-mesh for the optics, 206 bands, k·p interpolation between the k-points): 72 s on 16 vCPUs (AMD EPYC)."]}}